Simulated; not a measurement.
{"formula": "LiDyP4O12", "space_group": "C2/c", "property": "infrared spectrum", "method": {"name": "r²SCAN, from the harmonic vibrations at Γ and the Born charges", "program": "our DFT code", "known_error": "In our tests of r²SCAN on 200 measured infrared and Raman lines of 41 crystals, half of the frequencies were within 1.6% and nine in ten within 7%, soft ones worst, but no intensity was compared with a measurement; none of those tests used our PAW files with 4f in the core."}, "notes": ["By symmetry, the optical modes are 26Ag + 28Bg, seen in Raman spectra alone; and 25Au + 26Bu, seen in infrared spectra alone.", "Only a few kinds of bond are examined in naming a mode's motion, so it may also stretch others.", "The lines are at their harmonic, transverse frequencies. Stability away from Γ wasn't calculated. Intensities are areas, averaged over directions and for a mole of the formula as it's written. A relative one has the largest as 100, and is null where symmetry forbids the line. Brackets give the direction of the field that is absorbed. Only the main shares of the kinetic energy are given.", "The remaining notes are on the crystal's structure and ground state.", "Dy is calculated as trivalent, with its 4f electrons held in the core, so their moment and levels are left out. Its PAW file is pslibrary's, regenerated with an added f projector that was set by agreement with VASP.", "The gap in r²SCAN is usually too narrow, but the 4f levels that are left out, above all Pr's and Tb's, can really lie inside a wide gap, and make the real one narrower still."], "caution": "Some of these results are doubtful; see the notes after them.", "values": {"infrared_active_lines": 51, "strongest_line_cm-1": 1036, "its_intensity_km_per_mol": 2828, "total_intensity_km_per_mol": 13299, "highest_polar_longitudinal_frequency_cm-1": 1338, "lines": [{"frequency_cm-1": 71, "symmetry": "Bg", "relative_intensity": null, "raman_active": true, "kinetic_energy": "Dy 62%, O 26%"}, {"frequency_cm-1": 78, "symmetry": "Ag", "relative_intensity": null, "raman_active": true, "kinetic_energy": "Dy 39%, O 39%, P 21%"}, {"frequency_cm-1": 93, "symmetry": "Bg", "relative_intensity": null, "raman_active": true, "kinetic_energy": "O 62%, P 27%"}, {"frequency_cm-1": 100, "symmetry": "Bu (⊥ b)", "relative_intensity": 0, "raman_active": false, "kinetic_energy": "O 76%"}, {"frequency_cm-1": 112, "symmetry": "Bg", "relative_intensity": null, "raman_active": true, "kinetic_energy": "Dy 53%, O 42%"}, {"frequency_cm-1": 120, "symmetry": "Ag", "relative_intensity": null, "raman_active": true, "kinetic_energy": "O 58%, Dy 26%, P 17%"}, {"frequency_cm-1": 124, "symmetry": "Ag", "relative_intensity": null, "raman_active": true, "kinetic_energy": "O 50%, Dy 26%, P 23%"}, {"frequency_cm-1": 125, "symmetry": "Bg", "relative_intensity": null, "raman_active": true, "kinetic_energy": "O 80%"}, {"frequency_cm-1": 128, "symmetry": "Au (∥ b)", "relative_intensity": 2, "raman_active": false, "kinetic_energy": "O 47%, Dy 34%, P 19%"}, {"frequency_cm-1": 134, "symmetry": "Bg", "relative_intensity": null, "raman_active": true, "kinetic_energy": "O 60%, P 28%"}, {"frequency_cm-1": 136, "symmetry": "Bu (⊥ b)", "relative_intensity": 2, "raman_active": false, "kinetic_energy": "O 76%"}, {"frequency_cm-1": 148, "symmetry": "Au (∥ b)", "relative_intensity": 2, "raman_active": false, "kinetic_energy": "O 52%, Dy 28%, P 20%"}, {"frequency_cm-1": 150, "symmetry": "Bu (⊥ b)", "relative_intensity": 0, "raman_active": false, "kinetic_energy": "O 68%, P 17%"}, {"frequency_cm-1": 152, "symmetry": "Ag", "relative_intensity": null, "raman_active": true, "kinetic_energy": "O 79%, P 20%"}, {"frequency_cm-1": 162, "symmetry": "Bu (⊥ b)", "relative_intensity": 6, "raman_active": false, "kinetic_energy": "Dy 48%, O 32%, P 19%"}, {"frequency_cm-1": 164, "symmetry": "Bg", "relative_intensity": null, "raman_active": true, "kinetic_energy": "O 59%, P 24%, Dy 15%"}, {"frequency_cm-1": 169, "symmetry": "Au (∥ b)", "relative_intensity": 0, "raman_active": false, "kinetic_energy": "O 73%, P 26%"}, {"frequency_cm-1": 175, "symmetry": "Bu (⊥ b)", "relative_intensity": 2, "raman_active": false, "kinetic_energy": "O 42%, Dy 42%"}, {"frequency_cm-1": 183, "symmetry": "Au (∥ b)", "relative_intensity": 0, "raman_active": false, "kinetic_energy": "O 84%"}, {"frequency_cm-1": 183, "symmetry": "Bg", "relative_intensity": null, "raman_active": true, "kinetic_energy": "O 57%, Dy 22%, P 21%"}, {"frequency_cm-1": 194, "symmetry": "Ag", "relative_intensity": null, "raman_active": true, "kinetic_energy": "O 62%, P 35%"}, {"frequency_cm-1": 201, "symmetry": "Ag", "relative_intensity": null, "raman_active": true, "kinetic_energy": "O 83%"}, {"frequency_cm-1": 202, "symmetry": "Bu (⊥ b)", "relative_intensity": 0, "raman_active": false, "kinetic_energy": "O 88%"}, {"frequency_cm-1": 202, "symmetry": "Au (∥ b)", "relative_intensity": 0, "raman_active": false, "kinetic_energy": "O 78%, P 21%"}, {"frequency_cm-1": 217, "symmetry": "Bg", "relative_intensity": null, "raman_active": true, "kinetic_energy": "O 74%"}, {"frequency_cm-1": 226, "symmetry": "Ag", "relative_intensity": null, "raman_active": true, "kinetic_energy": "O 89%"}, {"frequency_cm-1": 229, "symmetry": "Au (∥ b)", "relative_intensity": 0, "raman_active": false, "kinetic_energy": "O 87%"}, {"frequency_cm-1": 263, "symmetry": "Bg", "relative_intensity": null, "raman_active": true, "kinetic_energy": "O 75%"}, {"frequency_cm-1": 278, "symmetry": "Bu (⊥ b)", "relative_intensity": 4, "raman_active": false, "kinetic_energy": "O 77%"}, {"frequency_cm-1": 285, "symmetry": "Ag", "relative_intensity": null, "raman_active": true, "kinetic_energy": "O 87%"}, {"frequency_cm-1": 288, "symmetry": "Au (∥ b)", "relative_intensity": 0, "raman_active": false, "kinetic_energy": "O 88%"}, {"frequency_cm-1": 307, "symmetry": "Bu (⊥ b)", "relative_intensity": 6, "raman_active": false, "kinetic_energy": "O 84%"}, {"frequency_cm-1": 311, "symmetry": "Bg", "relative_intensity": null, "raman_active": true, "kinetic_energy": "O 77%, Li 19%"}, {"frequency_cm-1": 316, "symmetry": "Bg", "relative_intensity": null, "raman_active": true, "kinetic_energy": "O 72%, Li 20%"}, {"frequency_cm-1": 320, "symmetry": "Ag", "relative_intensity": null, "raman_active": true, "kinetic_energy": "O 84%"}, {"frequency_cm-1": 325, "symmetry": "Au (∥ b)", "relative_intensity": 0, "raman_active": false, "kinetic_energy": "O 93%"}, {"frequency_cm-1": 336, "symmetry": "Bu (⊥ b)", "relative_intensity": 7, "raman_active": false, "kinetic_energy": "O 48%, Li 39%"}, {"frequency_cm-1": 338, "symmetry": "Au (∥ b)", "relative_intensity": 0, "raman_active": false, "kinetic_energy": "O 74%, Li 16%"}, {"frequency_cm-1": 339, "symmetry": "Ag", "relative_intensity": null, "raman_active": true, "kinetic_energy": "O 89%"}, {"frequency_cm-1": 345, "symmetry": "Bu (⊥ b)", "relative_intensity": 4, "raman_active": false, "kinetic_energy": "O 83%"}, {"frequency_cm-1": 357, "symmetry": "Bg", "relative_intensity": null, "raman_active": true, "kinetic_energy": "Li 45%, O 44%"}, {"frequency_cm-1": 359, "symmetry": "Au (∥ b)", "relative_intensity": 0, "raman_active": false, "kinetic_energy": "O 80%"}, {"frequency_cm-1": 386, "symmetry": "Ag", "relative_intensity": null, "raman_active": true, "kinetic_energy": "O 80%, P 20%"}, {"frequency_cm-1": 386, "symmetry": "Bu (⊥ b)", "relative_intensity": 4, "raman_active": false, "kinetic_energy": "Li 58%, O 38%"}, {"frequency_cm-1": 387, "symmetry": "Au (∥ b)", "relative_intensity": 0, "raman_active": false, "kinetic_energy": "O 84%"}, {"frequency_cm-1": 388, "symmetry": "Bg", "relative_intensity": null, "raman_active": true, "kinetic_energy": "O 58%, Li 38%"}, {"frequency_cm-1": 395, "symmetry": "Bu (⊥ b)", "relative_intensity": 7, "raman_active": false, "kinetic_energy": "O 66%, Li 20%"}, {"frequency_cm-1": 400, "symmetry": "Bg", "relative_intensity": null, "raman_active": true, "kinetic_energy": "O 70%, Li 17%"}, {"frequency_cm-1": 402, "symmetry": "Ag", "relative_intensity": null, "raman_active": true, "kinetic_energy": "O 82%, Li 16%"}, {"frequency_cm-1": 416, "symmetry": "Ag", "relative_intensity": null, "raman_active": true, "kinetic_energy": "O 70%, P 17%"}, {"frequency_cm-1": 427, "symmetry": "Bu (⊥ b)", "relative_intensity": 7, "raman_active": false, "kinetic_energy": "O 83%"}, {"frequency_cm-1": 433, "symmetry": "Au (∥ b)", "relative_intensity": 5, "raman_active": false, "kinetic_energy": "O 69%, P 30%"}, {"frequency_cm-1": 436, "symmetry": "Bg", "relative_intensity": null, "raman_active": true, "kinetic_energy": "O 94%"}, {"frequency_cm-1": 446, "symmetry": "Bg", "relative_intensity": null, "raman_active": true, "kinetic_energy": "O 50%, P 27%, Li 22%"}, {"frequency_cm-1": 450, "symmetry": "Ag", "relative_intensity": null, "raman_active": true, "kinetic_energy": "O 55%, Li 27%, P 18%"}, {"frequency_cm-1": 452, "symmetry": "Bu (⊥ b)", "relative_intensity": 5, "raman_active": false, "kinetic_energy": "O 56%, P 31%"}, {"frequency_cm-1": 462, "symmetry": "Au (∥ b)", "relative_intensity": 1, "raman_active": false, "kinetic_energy": "O 45%, Li 44%"}, {"frequency_cm-1": 474, "symmetry": "Au (∥ b)", "relative_intensity": 1, "raman_active": false, "kinetic_energy": "O 69%, P 30%"}, {"frequency_cm-1": 477, "symmetry": "Ag", "relative_intensity": null, "raman_active": true, "kinetic_energy": "O 59%, P 38%"}, {"frequency_cm-1": 499, "symmetry": "Bu (⊥ b)", "relative_intensity": 16, "raman_active": false, "kinetic_energy": "O 70%, P 28%"}, {"frequency_cm-1": 505, "symmetry": "Bg", "relative_intensity": null, "raman_active": true, "kinetic_energy": "O 60%, P 36%"}, {"frequency_cm-1": 506, "symmetry": "Bu (⊥ b)", "relative_intensity": 0, "raman_active": false, "kinetic_energy": "O 58%, P 34%"}, {"frequency_cm-1": 510, "symmetry": "Au (∥ b)", "relative_intensity": 44, "raman_active": false, "kinetic_energy": "O 57%, P 26%, Li 17%"}, {"frequency_cm-1": 524, "symmetry": "Ag", "relative_intensity": null, "raman_active": true, "kinetic_energy": "O 57%, P 25%, Li 18%"}, {"frequency_cm-1": 525, "symmetry": "Bg", "relative_intensity": null, "raman_active": true, "kinetic_energy": "O 91%"}, {"frequency_cm-1": 541, "symmetry": "Bu (⊥ b)", "relative_intensity": 5, "raman_active": false, "kinetic_energy": "O 87%"}, {"frequency_cm-1": 566, "symmetry": "Bg", "relative_intensity": null, "raman_active": true, "kinetic_energy": "O 65%, P 26%"}, {"frequency_cm-1": 575, "symmetry": "Au (∥ b)", "relative_intensity": 5, "raman_active": false, "kinetic_energy": "O 70%, P 30%"}, {"frequency_cm-1": 578, "symmetry": "Ag", "relative_intensity": null, "raman_active": true, "kinetic_energy": "O 71%, P 26%"}, {"frequency_cm-1": 591, "symmetry": "Ag", "relative_intensity": null, "raman_active": true, "kinetic_energy": "O 82%, P 17%"}, {"frequency_cm-1": 594, "symmetry": "Bu (⊥ b)", "relative_intensity": 0, "raman_active": false, "kinetic_energy": "O 68%, P 31%"}, {"frequency_cm-1": 596, "symmetry": "Au (∥ b)", "relative_intensity": 0, "raman_active": false, "kinetic_energy": "O 80%, P 17%"}, {"frequency_cm-1": 597, "symmetry": "Bg", "relative_intensity": null, "raman_active": true, "kinetic_energy": "O 69%, P 30%"}, {"frequency_cm-1": 681, "symmetry": "Au (∥ b)", "relative_intensity": 0, "raman_active": false, "kinetic_energy": "O 63%, P 37%"}, {"frequency_cm-1": 697, "symmetry": "Ag", "relative_intensity": null, "raman_active": true, "kinetic_energy": "O 64%, P 36%"}, {"frequency_cm-1": 720, "symmetry": "Bg", "relative_intensity": null, "raman_active": true, "kinetic_energy": "P 56%, O 44%"}, {"frequency_cm-1": 725, "symmetry": "Bu (⊥ b)", "relative_intensity": 4, "raman_active": false, "kinetic_energy": "P 53%, O 47%"}, {"frequency_cm-1": 753, "symmetry": "Bu (⊥ b)", "relative_intensity": 7, "raman_active": false, "kinetic_energy": "O 52%, P 47%"}, {"frequency_cm-1": 770, "symmetry": "Bg", "relative_intensity": null, "raman_active": true, "kinetic_energy": "O 58%, P 42%"}, {"frequency_cm-1": 797, "symmetry": "Ag", "relative_intensity": null, "raman_active": true, "kinetic_energy": "P 75%, O 25%", "motion": "stretches P–O"}, {"frequency_cm-1": 809, "symmetry": "Au (∥ b)", "relative_intensity": 2, "raman_active": false, "kinetic_energy": "P 71%, O 28%", "motion": "stretches P–O"}, {"frequency_cm-1": 918, "symmetry": "Ag", "relative_intensity": null, "raman_active": true, "kinetic_energy": "O 86%", "motion": "stretches P–O"}, {"frequency_cm-1": 918, "symmetry": "Au (∥ b)", "relative_intensity": 54, "raman_active": false, "kinetic_energy": "O 87%", "motion": "stretches P–O"}, {"frequency_cm-1": 1002, "symmetry": "Bu (⊥ b)", "relative_intensity": 10, "raman_active": false, "kinetic_energy": "O 79%, P 21%", "motion": "stretches P–O"}, {"frequency_cm-1": 1007, "symmetry": "Bg", "relative_intensity": null, "raman_active": true, "kinetic_energy": "O 79%, P 21%", "motion": "stretches P–O"}, {"frequency_cm-1": 1036, "symmetry": "Bu (⊥ b)", "relative_intensity": 100, "raman_active": false, "kinetic_energy": "O 77%, P 23%", "motion": "stretches P–O"}, {"frequency_cm-1": 1049, "symmetry": "Bg", "relative_intensity": null, "raman_active": true, "kinetic_energy": "O 73%, P 27%", "motion": "stretches P–O"}, {"frequency_cm-1": 1070, "symmetry": "Au (∥ b)", "relative_intensity": 2, "raman_active": false, "kinetic_energy": "O 95%", "motion": "stretches P–O"}, {"frequency_cm-1": 1071, "symmetry": "Ag", "relative_intensity": null, "raman_active": true, "kinetic_energy": "O 98%", "motion": "stretches P–O"}, {"frequency_cm-1": 1078, "symmetry": "Au (∥ b)", "relative_intensity": 18, "raman_active": false, "kinetic_energy": "O 74%, P 26%", "motion": "stretches P–O"}, {"frequency_cm-1": 1086, "symmetry": "Ag", "relative_intensity": null, "raman_active": true, "kinetic_energy": "O 71%, P 28%", "motion": "stretches P–O"}, {"frequency_cm-1": 1101, "symmetry": "Bg", "relative_intensity": null, "raman_active": true, "kinetic_energy": "O 78%, P 22%", "motion": "stretches P–O"}, {"frequency_cm-1": 1106, "symmetry": "Bu (⊥ b)", "relative_intensity": 5, "raman_active": false, "kinetic_energy": "O 77%, P 22%", "motion": "stretches P–O"}, {"frequency_cm-1": 1121, "symmetry": "Bu (⊥ b)", "relative_intensity": 12, "raman_active": false, "kinetic_energy": "O 79%, P 21%", "motion": "stretches P–O"}, {"frequency_cm-1": 1129, "symmetry": "Bg", "relative_intensity": null, "raman_active": true, "kinetic_energy": "O 77%, P 23%", "motion": "stretches P–O"}, {"frequency_cm-1": 1161, "symmetry": "Au (∥ b)", "relative_intensity": 0, "raman_active": false, "kinetic_energy": "O 71%, P 29%", "motion": "stretches P–O"}, {"frequency_cm-1": 1179, "symmetry": "Ag", "relative_intensity": null, "raman_active": true, "kinetic_energy": "O 69%, P 31%", "motion": "stretches P–O"}, {"frequency_cm-1": 1217, "symmetry": "Bg", "relative_intensity": null, "raman_active": true, "kinetic_energy": "O 56%, P 44%", "motion": "stretches P–O"}, {"frequency_cm-1": 1221, "symmetry": "Bu (⊥ b)", "relative_intensity": 9, "raman_active": false, "kinetic_energy": "O 56%, P 44%", "motion": "stretches P–O"}, {"frequency_cm-1": 1226, "symmetry": "Ag", "relative_intensity": null, "raman_active": true, "kinetic_energy": "O 57%, P 43%", "motion": "stretches P–O"}, {"frequency_cm-1": 1244, "symmetry": "Bu (⊥ b)", "relative_intensity": 83, "raman_active": false, "kinetic_energy": "O 54%, P 46%", "motion": "stretches P–O"}, {"frequency_cm-1": 1247, "symmetry": "Au (∥ b)", "relative_intensity": 23, "raman_active": false, "kinetic_energy": "O 55%, P 45%", "motion": "stretches P–O"}, {"frequency_cm-1": 1247, "symmetry": "Ag", "relative_intensity": null, "raman_active": true, "kinetic_energy": "O 55%, P 45%", "motion": "stretches P–O"}, {"frequency_cm-1": 1259, "symmetry": "Bg", "relative_intensity": null, "raman_active": true, "kinetic_energy": "O 54%, P 46%", "motion": "stretches P–O"}, {"frequency_cm-1": 1325, "symmetry": "Au (∥ b)", "relative_intensity": 0, "raman_active": false, "kinetic_energy": "O 56%, P 43%", "motion": "stretches P–O"}]}, "structure": {"cell": {"a": 16.247, "b": 7.015, "c": 9.567, "beta": 126.1}, "sites": [["Li", "4e", 0, 0.207, 0.25], ["Dy", "4e", 0, 0.7037, 0.25], ["P", "8f", 0.1372, 0.052, 0.1595], ["P", "8f", 0.1459, 0.3504, 0.597], ["O", "8f", 0.0647, 0.0028, 0.2025], ["O", "8f", 0.0698, 0.4167, 0.416], ["O", "8f", 0.1128, 0.2165, 0.0428], ["O", "8f", 0.128, 0.3842, 0.7303], ["O", "8f", 0.1563, 0.1257, 0.579], ["O", "8f", 0.2451, 0.0778, 0.3423]], "relaxed_in": "r²SCAN", "starting_structure": "a measured one from the Crystallography Open Database"}, "ground_state": {"method": "r²SCAN", "program": "our DFT code", "energy_above_hull_meV_per_atom": 0, "magnetic_order_without_4f_moments": "none"}, "notes_on_the_results": {"notes": ["The second strongest line, at 1244 cm⁻¹, is 83% as strong as the strongest, so a small error could make them change places.", "The Born charges, as means over directions and each element's atoms, are 1.10 for Li, 4.05 for Dy, 3.64 for P and −1.64 for O. A line's dipole needn't follow from the mean Born charges, since their principal values run from −3.42 to −0.89 for O."]}, "run_times": {"this_property": ["Our DFT code, r²SCAN DFPT Γ-point phonons, permittivity and Born charges with their ground state (36 atoms, 24 k-points): 26 min on 16 vCPUs (Intel Xeon)."]}}